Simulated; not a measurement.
{"formula": "MnNiGe", "space_group": "Pnma", "property": "electric field gradients and quadrupole couplings", "method": {"name": "r²SCAN", "program": "our DFT code", "known_error": "In our tests on 74 crystals, none a known magnet or with a U, 83 quadrupole couplings lay typically 10% from the measured ones, but small ones can be far off, and in four salts with nearly degenerate d orbitals Fe's Mössbauer splittings were mostly 1.6 to 3 times too large."}, "notes": ["The gradients are for atoms at rest. Vzz is the tensor's principal value of largest size. A coupling is the size of eQVzz/h, for the isotope's tabulated quadrupole moment Q (Stone, IAEA, INDC(NDS)-0833, 2021).", "The gradient at Ni is less sure than the known error says. In our repeats of gradients over 0.3 × 10²¹ V/m² that passed our other checks, our DFT code's and VASP's sizes differed by over a quarter at 17 of 48 sites of Ni and 12 of 44 of Ir, against 4% of all others.", "The gradients are those of the magnetic state, whose order, uneven filling of the orbitals or slight distortion can give a site a gradient or an asymmetry that the structure's symmetry forbids. Where it makes a site's atoms differ, the largest is given. An NQR line leaves out the hyperfine field of that order, which would split it.", "The remaining notes are on the crystal's structure and ground state.", "A real form can lie above another if it is made at high pressure or temperature. DFT can also misrank two forms, as r²SCAN puts rutile above anatase, and hcp Co above bcc.", "r²SCAN can give a metal moments that are too large, or that the real one lacks, and can choose the wrong order.", "r²SCAN's large moments on Mn made several metals' volumes over 5% too large in our tests."], "caution": "Some of these results are doubtful; see the notes after them.", "values": {"sites": {"Mn": {"Vzz_1e21_V_per_m2": -1.95, "asymmetry": 0.05, "Vzz_axis": "towards a neighbouring Ni", "isotope": "55Mn", "quadrupole_coupling_size_MHz": 15.5, "highest_NQR_line_MHz": 4.66}, "Ni": {"Vzz_1e21_V_per_m2": 0.77, "asymmetry": 0.89, "isotope": "61Ni", "quadrupole_coupling_size_MHz": 3.01, "highest_NQR_line_MHz": 1.69}, "Ge": {"Vzz_1e21_V_per_m2": 2.16, "asymmetry": 0.25, "isotope": "73Ge", "quadrupole_coupling_size_MHz": 10.2, "highest_NQR_line_MHz": 1.69}}}, "structure": {"cell": {"a": 6.094, "b": 3.678, "c": 7.05}, "sites": [["Mn", "4c", 0.0305, 0.25, 0.1786], ["Ni", "4c", 0.1429, 0.25, 0.56], ["Ge", "4c", 0.2595, 0.25, 0.874]], "relaxed_in": "r²SCAN", "starting_structure": "a calculated one from the Materials Project"}, "ground_state": {"method": "r²SCAN", "program": "our DFT code", "energy_above_hull_meV_per_atom": 14, "magnetic_order": "ferromagnetic"}, "notes_on_the_results": {"notes": ["Among the atoms of Mn, Vzz lies along 2 different directions.", "By Löwdin's projections, Mn's d orbitals hold 5.67 electrons, and dxy + dx²−y² − (dxz + dyz)/2 − dz² is −0.07, with z along the axis of Vzz. These counts move charge from anions to cations, so they compare only between sites with like neighbours, and to about 0.03 electron. A positive imbalance makes Vzz more positive, but uneven p orbitals, which aren't counted, often outweigh it.", "At Ni and Ge, a coarser mesh of k-points may change the gradient by up to a quarter, or by 0.04 × 10²¹ V/m² where it is small.", "Where the asymmetry is near 1, Vzz's sign and axis say little.", "The remaining notes are on the crystal's structure and ground state.", "The crystal lies 14 meV per atom above another structure of this formula, one from our own calculations in space group P-62m."]}, "run_times": {"this_property": ["Our DFT code, r²SCAN single point with electric field gradients, 2 runs (12 atoms, spin-polarised): 46 s (540 k-points) and 81 s (1,232 k-points) on 16 vCPUs (AMD EPYC).", "Our DFT code, r²SCAN single point (12 atoms, 576 k-points, spin-polarised): 51 s on 16 vCPUs (AMD EPYC).", "Together these used 47 vCPU-minutes."]}}